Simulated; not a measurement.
{"formula": "Rb2AuPuO6", "space_group": "I4/mmm", "property": "band gap", "method": {"name": "HSE06, without phonons or spin–orbit coupling", "program": "dft", "known_error": "We have no test on such magnets, and in our tests on four magnetic dioxides of actinides HSE06 missed the measured gap by 0.3 eV on average."}, "notes": ["Whether the gap is direct is judged in the zone of the magnetic cell, which is twice as large as the crystal's primitive cell and folds its bands.", "Spin–orbit coupling, which is left out, splits a partly filled f shell, and may change this gap markedly.", "The remaining notes are on the crystal's structure and ground state.", "A partly filled 5f shell has several states in r²SCAN, and a calculation can end in one that is up to 0.1 eV per atom above the lowest, with another gap and another ranking of the magnetic orders.", "r²SCAN puts the filled 5f levels of plutonium too high and the empty ones too low, so the real gap may be much wider than r²SCAN's, as it was by 1.5 to 2 eV in our tests of three dioxides.", "r²SCAN can choose the wrong magnetic order, or give one to a crystal that really has none."], "caution": "The crystal's structure or ground state is in some doubt; see the notes after the results.", "values": {"band_gap_eV": 1.82, "gap_type": "indirect", "least_direct_gap_eV": 1.87, "band_gap_with_spin_orbit_eV": null}, "structure": {"cell": {"a": 5.752, "c": 9.873}, "sites": [["Rb", "4d", 0, 0.5, 0.25], ["Au", "2a", 0, 0, 0], ["Pu", "2b", 0, 0, 0.5], ["O", "4e", 0, 0, 0.3149], ["O", "8h", 0.2428, 0.2428, 0]], "relaxed_in": "r²SCAN", "starting_structure": "a calculated one from the Alexandria database"}, "ground_state": {"method": "r²SCAN", "program": "dft", "energy_above_hull_meV_per_atom": 22, "band_gap_eV": 0.91, "band_gap_with_spin_orbit_eV": 0.74, "magnetic_order": "antiferromagnetic"}, "notes_on_the_results": {"notes": ["HSE06 with spin–orbit coupling isn't set up here for magnets. The change that the coupling makes in r²SCAN would leave a gap of 1.65 eV, but what it does to this partly filled shell there needn't hold in HSE06.", "The remaining notes are on the crystal's structure and ground state.", "The ground state's moments on plutonium are the spins alone, without the orbital moments that spin–orbit coupling brings. The real moments on plutonium, and their order, may be quite different, or they may vanish."]}, "run_times": {"this_property": ["HSE06 single point with band energies (20 atoms, 24 k-points, bands at 8 k-points, spin-polarised): 8.1 min on 16 vCPUs (Intel Xeon).", "PBEsol+U single point, 2 runs (20 atoms, 15 k-points, spin-polarised): 23 to 38 s each on 4 vCPUs (Intel Xeon).", "PBEsol+U search for the lowest filling of the orbitals (20 atoms, 15 k-points, spin-polarised, light settings): 5.1 min on 4 vCPUs (Intel Xeon).", "HSE06 single point (20 atoms, 24 k-points, spin-polarised): 4.5 min on 16 vCPUs (Intel Xeon).", "Together these used 3.8 vCPU-hours."]}}